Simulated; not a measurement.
{"material": "amorphous SiO₂/largely crystalline HfO₂ with an oxide layer of 75% Al and 25% Ho", "family": "dipole layers between amorphous silica and largely crystalline hafnia", "design": {"dopant": "Al", "codopant": "Ho", "share": 25}, "added_cations_1e14_per_cm2": {"Al": 5.44, "Ho": 1.81}, "method": "Learned potentials made this structure. NEP89 quenched the two films, and PET-MAD relaxed them, and then, with every mass set to 25 u, melted the middle of the stack at 5000 K, held it at 3200 K for 4.5 ps, cooled it to 1400 K in 9 ps and then to 100 K, and relaxed it. r²SCAN in our DFT code at 500 eV (PAW, Γ point, dipole correction) then relaxed it for up to 12 steps, towards 0.12 eV/Å. Atoms tagged 0 stayed where the potentials put them, and those tagged 2 moved as one body. The undoped stacks' and crystalline oxides' values were calculated beforehand in our DFT code, with the same PAW files. A threshold shift is the vacuum step of a blank, which is the same stack with a layer of HfO₂, less this stack's. The learned potential is poor for open 4f shells, so it melted Y in place of Ho, and only the DFT relaxation tells the two apart. There Ho is trivalent, with its 4f electrons held in the core, so their levels are left out of the gap.", "check_against_measurements": "This method missed its check: for six elements, differences between mean shifts were 0.32 V off, where 0.25 was allowed and predicting no change gives 0.44. That supports a large change's direction, and not its size. The other quantities are unchecked. Measured with Al alone, in other stacks: +40 mV for each 10¹⁴/cm² (Suarez-Segovia et al., IEEE Electron Device Letters), and +0.12 V for 0.56 nm of its oxide (Zheng et al., IEEE Transactions on Electron Devices, 2022). No measured shift was compared for Ho.", "limits": "There is no silicon channel, gate metal or fixed charge, and the layer was put at the interface by hand. The potentials have no explicit long-range electrostatics. PET-MAD's energies favour large dipoles more than r²SCAN's do, so it probably exaggerates differences between layers. The slab's free faces can set its gap. The melt's height is fixed by an assumed volume for each oxide, which the added thickness mostly repeats.", "note": "This is one small glass. Its step scatters from glass to glass by 0.6 to 1.2 V, depending on the layer, so only the mean of many is a prediction. A state's shares are as our DFT code divides it among the atoms, and another division would give other shares.", "caution": "Some of these results are doubtful; see the notes after them.", "zero_of_the_shifts": "The blank only adds HfO₂ to HfO₂, which should shift nothing, yet its vacuum step lies 0.26 ± 0.05 V from that of the stack with no layer, for an unknown cause. So the zero of these shifts is unsure by about that much, and those from the blank were mostly more negative than the measured ones.", "threshold_shift_of_all_cells_V": {"mean": 0.084, "standard_error": 0.072, "cells": 127, "mean_from_the_stack_with_no_layer": 0.348}, "r2SCAN": {"vacuum_step_hafnia_less_silica_eV": -1.858, "slab_gap_eV": 3.891, "highest_filled_state_shares": {"O": 0.95, "Si": 0.01, "Hf": 0.02, "Al": 0.01, "Ho": 0.0}, "lowest_empty_state_shares": {"O": 0.39, "Si": 0.0, "Hf": 0.6, "Al": 0.0, "Ho": 0.0}, "threshold_shift_V": -0.038, "largest_force_left_eV_per_angstrom": 0.051, "dopants": {"Al": {"effective_coordination_number": 4.1, "oxygen_bond_angstrom": 1.791, "share_of_its_oxygens_on_Si": 0.63, "share_of_its_oxygens_on_Hf": 0.37}, "Ho": {"effective_coordination_number": 5.84, "oxygen_bond_angstrom": 2.284, "share_of_its_oxygens_on_Si": 0.27, "share_of_its_oxygens_on_Hf": 0.82}}, "Si_O_Si_bridges": 39, "oxygens_on_one_Si": 18, "O_O_bonds": 0}, "structure_from_the_learned_potentials": {"cell_angstrom": [10.5, 10.5, 29.0], "elements": "O O O O Si Si O Si Si Si Si O O Si O O O O Si O O O Si O O O Si Si O Si Si Si Si O O O O Si O O O Si O Si O O O O Si O O O O O O Si Si O Si O O O O O Si O O O O Si O O Hf O O O O O O O O O O O O O O Hf O Hf O Hf O O Hf O O O O O Hf Hf O Hf O O O O O Hf O Hf Hf Hf O Hf O Hf O Hf O O O O O O Hf Hf Hf O Hf O O O Hf Hf Hf O O O O Hf Hf O Al O O Al O Al Al Al O O Ho Ho O Al O O O O O O", "tags": "11100110101111110100100100100100010101110111101110000011010011101010010111211112112221122211221212112121222222211222121212121112221211212112111211111111111111111111", "positions_angstrom": [[1.365, 4.963, 13.898], [9.892, 6.12, 12.571], [2.855, 2.54, 15.583], [1.158, 9.436, 7.53], [10.282, 9.322, 8.336], [5.109, 7.665, 12.502], [3.61, 2.788, 11.493], [3.871, 9.848, 6.844], [9.458, 0.955, 15.993], [7.702, 5.45, 6.796], [3.476, 0.339, 9.685], [4.416, 6.896, 11.249], [1.521, 5.763, 11.228], [0.292, 4.393, 15.041], [5.324, 6.594, 13.701], [7.507, 4.919, 13.256], [6.388, 6.367, 6.597], [1.767, 2.105, 12.923], [8.786, 3.986, 9.189], [4.925, 8.612, 6.674], [10.185, 4.81, 9.309], [4.45, 1.598, 9.166], [5.206, 7.167, 7.357], [8.332, 9.807, 11.043], [5.641, 7.363, 8.922], [8.546, 9.056, 5.756], [0.982, 6.051, 12.721], [4.771, 2.083, 7.653], [7.656, 3.997, 6.062], [1.108, 4.764, 10.043], [1.164, 9.407, 5.918], [3.706, 4.853, 8.253], [9.131, 0.048, 6.159], [4.818, 4.931, 9.432], [3.899, 6.18, 7.317], [8.272, 3.694, 10.694], [9.299, 10.493, 7.789], [7.198, 4.429, 11.672], [6.293, 8.502, 11.793], [1.735, 7.42, 13.165], [9.624, 7.906, 7.876], [9.899, 9.998, 11.332], [2.095, 10.059, 13.207], [6.934, 10.014, 11.801], [3.819, 10.054, 11.087], [0.422, 7.996, 5.51], [2.101, 1.067, 10.161], [6.74, 5.792, 10.925], [5.419, 6.278, 10.118], [3.931, 3.467, 7.421], [6.352, 2.299, 7.52], [4.395, 0.877, 6.609], [0.125, 0.099, 5.453], [2.744, 9.601, 5.66], [10.294, 9.068, 12.637], [2.093, 2.26, 11.284], [9.46, 7.758, 6.24], [10.234, 1.018, 11.762], [7.792, 2.586, 6.867], [8.871, 6.288, 6.02], [8.094, 7.605, 14.224], [1.053, 3.3, 10.706], [6.399, 9.122, 16.014], [8.246, 1.367, 5.877], [3.618, 10.15, 12.714], [8.867, 2.793, 8.078], [10.281, 2.989, 14.448], [2.251, 5.004, 8.951], [7.91, 5.144, 8.401], [1.085, 8.826, 13.628], [3.472, 9.816, 8.432], [0.068, 9.475, 9.926], [1.7, 2.389, 17.454], [0.96, 4.808, 19.098], [1.418, 9.415, 23.544], [5.629, 3.082, 16.619], [0.716, 7.269, 18.09], [3.592, 5.595, 16.247], [7.078, 10.405, 13.359], [6.661, 5.916, 23.547], [3.032, 9.388, 19.927], [9.574, 5.426, 15.253], [1.733, 7.664, 21.728], [9.476, 9.419, 23.495], [9.472, 5.924, 23.502], [2.785, 0.7, 17.824], [0.147, 2.212, 18.862], [5.513, 0.667, 23.116], [4.263, 4.174, 21.534], [8.105, 5.92, 22.025], [8.87, 9.976, 16.54], [4.256, 7.89, 19.272], [4.263, 0.667, 21.529], [6.989, 4.169, 21.732], [7.323, 5.862, 17.661], [6.988, 0.668, 21.731], [3.422, 5.953, 19.554], [4.219, 5.927, 23.492], [8.673, 5.95, 19.818], [3.246, 3.784, 17.836], [5.517, 4.168, 23.119], [4.048, 0.68, 19.389], [6.987, 7.668, 21.734], [4.437, 3.916, 19.448], [1.736, 0.667, 21.727], [9.515, 0.668, 21.541], [9.475, 2.418, 23.496], [6.662, 9.418, 23.547], [1.734, 4.17, 21.722], [2.851, 9.416, 22.011], [4.22, 9.419, 23.484], [9.337, 0.701, 19.446], [7.995, 9.401, 14.741], [0.27, 0.666, 23.122], [9.514, 4.17, 21.542], [5.513, 7.668, 23.12], [8.266, 9.282, 19.888], [0.271, 4.167, 23.123], [5.388, 9.664, 18.936], [0.268, 7.665, 23.126], [9.553, 0.537, 14.404], [1.417, 5.913, 23.546], [0.101, 9.676, 18.999], [1.418, 2.42, 23.538], [5.839, 7.334, 18.048], [3.011, 2.4, 19.968], [7.067, 2.65, 17.831], [2.854, 5.918, 22.014], [8.103, 9.418, 22.023], [4.22, 2.419, 23.483], [9.695, 4.088, 19.427], [6.662, 2.418, 23.543], [4.279, 1.084, 13.217], [3.217, 7.89, 17.531], [8.105, 2.418, 22.022], [9.701, 7.773, 19.35], [2.852, 2.42, 22.009], [5.455, 2.152, 19.18], [8.327, 2.527, 19.94], [9.516, 7.665, 21.541], [1.023, 4.266, 16.514], [2.104, 5.785, 17.773], [7.126, 9.28, 17.903], [4.262, 7.666, 21.531], [0.024, 1.658, 13.366], [8.504, 4.223, 17.795], [4.563, 3.859, 14.283], [4.085, 3.812, 16.115], [6.147, 4.685, 18.79], [3.314, 2.554, 13.873], [5.937, 4.99, 14.226], [5.171, 1.984, 11.741], [0.898, 8.848, 15.208], [6.128, 0.705, 11.103], [1.407, 9.357, 17.249], [4.833, 7.352, 15.9], [8.4, 7.633, 17.803], [8.774, 6.083, 13.87], [4.3, 8.82, 13.362], [6.434, 5.683, 15.844], [6.073, 3.392, 12.039], [8.39, 2.066, 16.36], [0.483, 1.016, 16.544], [7.606, 0.694, 18.372]]}, "structure_after_r2SCAN": {"cell_angstrom": [10.5, 10.5, 29.0], "elements": "O O O O Si Si O Si Si Si Si O O Si O O O O Si O O O Si O O O Si Si O Si Si Si Si O O O O Si O O O Si O Si O O O O Si O O O O O O Si Si O Si O O O O O Si O O O O Si O O Hf O O O O O O O O O O O O O O Hf O Hf O Hf O O Hf O O O O O Hf Hf O Hf O O O O O Hf O Hf Hf Hf O Hf O Hf O Hf O O O O O O Hf Hf Hf O Hf O O O Hf Hf Hf O O O O Hf Hf O Al O O Al O Al Al Al O O Ho Ho O Al O O O O O O", "tags": "11100110101111110100100100100100010101110111101110000011010011101010010111211112112221122211221212112121222222211222121212121112221211212112111211111111111111111111", "positions_angstrom": [[1.359, 4.928, 13.838], [9.894, 6.092, 12.511], [2.849, 2.493, 15.443], [1.158, 9.436, 7.53], [10.282, 9.322, 8.336], [5.092, 7.634, 12.443], [3.577, 2.74, 11.552], [3.871, 9.848, 6.844], [9.484, 0.86, 15.898], [7.702, 5.45, 6.796], [3.472, 0.334, 9.67], [4.382, 6.866, 11.205], [1.546, 5.745, 11.204], [0.255, 4.354, 14.944], [5.323, 6.544, 13.617], [7.508, 4.857, 13.199], [6.388, 6.367, 6.597], [1.713, 2.038, 12.874], [8.786, 3.986, 9.189], [4.925, 8.612, 6.674], [10.179, 4.816, 9.307], [4.45, 1.598, 9.166], [5.206, 7.167, 7.357], [8.32, 9.741, 10.946], [5.641, 7.363, 8.922], [8.546, 9.056, 5.756], [0.98, 6.029, 12.68], [4.771, 2.083, 7.653], [7.656, 3.997, 6.062], [1.104, 4.757, 10.026], [1.164, 9.407, 5.918], [3.706, 4.853, 8.253], [9.131, 0.048, 6.159], [4.83, 4.912, 9.417], [3.899, 6.18, 7.317], [8.284, 3.669, 10.684], [9.299, 10.493, 7.789], [7.184, 4.396, 11.623], [6.256, 8.478, 11.714], [1.726, 7.399, 13.124], [9.624, 7.906, 7.876], [9.875, 9.967, 11.276], [2.092, 10.013, 13.18], [6.927, 9.974, 11.704], [3.802, 10.041, 11.067], [0.422, 7.996, 5.51], [2.092, 1.06, 10.121], [6.736, 5.778, 10.908], [5.418, 6.264, 10.098], [3.931, 3.467, 7.421], [6.352, 2.299, 7.52], [4.395, 0.877, 6.609], [0.125, 0.099, 5.453], [2.744, 9.601, 5.66], [10.275, 9.044, 12.579], [2.058, 2.228, 11.256], [9.46, 7.758, 6.24], [10.171, 0.997, 11.686], [7.792, 2.586, 6.867], [8.871, 6.288, 6.02], [8.051, 7.568, 14.078], [1.046, 3.291, 10.678], [6.396, 9.05, 15.878], [8.246, 1.367, 5.877], [3.613, 10.106, 12.693], [8.867, 2.793, 8.078], [10.193, 2.991, 14.31], [2.251, 5.004, 8.951], [7.91, 5.144, 8.401], [1.057, 8.798, 13.573], [3.472, 9.816, 8.432], [0.104, 9.449, 9.913], [1.733, 2.302, 17.343], [0.965, 4.725, 18.931], [1.41, 9.307, 23.341], [5.625, 2.996, 16.466], [0.763, 7.211, 17.944], [3.605, 5.528, 16.103], [7.092, 10.376, 13.259], [6.653, 5.809, 23.344], [3.004, 9.293, 19.724], [9.567, 5.421, 15.178], [1.725, 7.557, 21.524], [9.468, 9.312, 23.291], [9.464, 5.816, 23.298], [2.821, 0.596, 17.623], [0.134, 2.119, 18.708], [5.505, 0.559, 22.912], [4.255, 4.066, 21.331], [8.097, 5.812, 21.822], [8.879, 9.896, 16.448], [4.245, 7.804, 19.088], [4.255, 0.559, 21.326], [6.981, 4.061, 21.528], [7.347, 5.78, 17.531], [6.98, 0.56, 21.528], [3.417, 5.865, 19.365], [4.211, 5.819, 23.289], [8.652, 5.856, 19.621], [3.255, 3.719, 17.664], [5.509, 4.061, 22.916], [4.058, 0.579, 19.2], [6.979, 7.561, 21.53], [4.439, 3.828, 19.264], [1.728, 0.559, 21.524], [9.507, 0.561, 21.338], [9.467, 2.31, 23.293], [6.654, 9.311, 23.344], [1.726, 4.063, 21.518], [2.843, 9.308, 21.808], [4.212, 9.312, 23.281], [9.314, 0.607, 19.242], [7.996, 9.351, 14.629], [0.262, 0.559, 22.919], [9.506, 4.063, 21.339], [5.505, 7.56, 22.916], [8.266, 9.176, 19.696], [0.263, 4.06, 22.92], [5.383, 9.561, 18.8], [0.26, 7.558, 22.922], [9.547, 0.488, 14.306], [1.409, 5.806, 23.342], [0.094, 9.585, 18.84], [1.41, 2.313, 23.335], [5.858, 7.252, 17.91], [2.972, 2.294, 19.748], [7.056, 2.565, 17.683], [2.846, 5.81, 21.811], [8.095, 9.311, 21.82], [4.212, 2.311, 23.28], [9.701, 3.989, 19.232], [6.654, 2.31, 23.34], [4.293, 1.028, 13.18], [3.253, 7.845, 17.332], [8.097, 2.31, 21.818], [9.715, 7.679, 19.158], [2.844, 2.312, 21.806], [5.439, 2.065, 19.025], [8.312, 2.435, 19.744], [9.508, 7.558, 21.338], [1.0, 4.176, 16.398], [2.108, 5.704, 17.593], [7.119, 9.184, 17.765], [4.254, 7.559, 21.328], [-0.034, 1.64, 13.279], [8.504, 4.136, 17.619], [4.561, 3.816, 14.157], [4.087, 3.744, 15.964], [6.147, 4.589, 18.63], [3.304, 2.532, 13.73], [5.928, 4.938, 14.127], [5.166, 1.928, 11.697], [0.821, 8.799, 15.143], [6.123, 0.671, 11.015], [1.448, 9.286, 17.144], [4.863, 7.291, 15.778], [8.425, 7.542, 17.622], [8.755, 6.049, 13.789], [4.296, 8.773, 13.334], [6.443, 5.626, 15.726], [6.049, 3.355, 11.938], [8.428, 1.97, 16.282], [0.512, 0.934, 16.421], [7.537, 0.598, 18.24]]}, "notes_on_the_results": {"known_limit": "Where our DFT code holds a lanthanide's 4f shell in the core, it uses pslibrary's PAW files with an added f projector. That projector was set by agreement with VASP, so a repeat in VASP isn't wholly independent. "}, "run_times": ["melt and quench of 2 cells with the learned potential PET-MAD, 64 runs (164 atoms): 3,241 to 6,886 s each on 4 vCPUs (AMD EPYC, Intel Xeon).", "r²SCAN relaxation in our DFT code, 128 runs (164 atoms): 120 to 968 s each on 16 vCPUs (AMD EPYC, Intel Xeon).", "HSE06 single point in our DFT code, 4 runs (164 atoms): 566 to 756 s each on 16 vCPUs (AMD EPYC, Intel Xeon)."]}